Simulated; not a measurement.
{"formula": "GeNF", "space_group": "Cmc2_1", "property": "Pockels effect", "method": {"name": "r²SCAN perturbation theory for χ⁽²⁾, the Raman tensors and the Born charges, and r²SCAN+rVV10 finite displacements for the vibrations at Γ, in a clamped cell at 0 K and at low optical frequency", "program": "The DFT code, with our own scripts for combining those by Veithen, Gonze and Ghosez's formula", "known_error": "In our tests on ten bulk crystals with gaps over 1.5 eV in r²SCAN, a main entry was typically 16% from the measured one and 0.6 to 1.3 times it, but three or four times off against films of AlN and GaN, and other entries were rougher."}, "notes": ["r is in Voigt's notation, with x, y and z along a, b and c. Symmetry gives the entries that aren't listed, and all change sign in the inverted crystal.", "Each largest value is over all polarisations of the light and directions of the field. The field's sense, which isn't given, is the one that makes r positive, and its parts' signs follow that.", "A field E changes the refractive index n by −n³rE/2.", "The remaining notes are on the crystal's structure and ground state.", "The gap in r²SCAN+rVV10 is typically 20 to 30% too narrow, by our tests."], "caution": "The crystal's structure or ground state is in some doubt; see the notes after the results.", "values": {"largest_r_pm_per_V": 3.31, "largest_n3r_pm_per_V": 23.6, "largest_n3r_over_the_permittivity_along_the_field_pm_per_V": 2.96, "of_the_largest_r": {"light_polarised": "at θ = 49° from z and φ = 0° from x", "field": "at θ = 47° from z and φ = 0° from x", "electrons_part_pm_per_V": 1.78, "ions_part_pm_per_V": 1.53, "clamped_permittivity_along_the_field": 7.98, "vibrations_that_give_most": [{"frequency_cm-1": 144, "part_pm_per_V": 1.06, "kinetic_energy": "82% on F and 15% on Ge"}, {"frequency_cm-1": 127, "part_pm_per_V": 0.97, "kinetic_energy": "66% on F, 19% on N and 14% on Ge"}]}, "r_pm_per_V": {"r13": 2.54, "r51": 2.45, "r33": 1.88, "r23": 0.81, "r42": -0.11}, "electrons_parts_pm_per_V": {"r13": 1.28, "r51": 1.31, "r33": 1.12, "r23": -0.18, "r42": -0.13}, "ions_parts_pm_per_V": {"r13": 1.25, "r51": 1.13, "r33": 0.76, "r23": 0.99, "r42": 0.02}, "refractive_indices_for_light_polarised": {"along a": 1.933, "along b": 1.65, "along c": 1.914}}, "structure": {"cell": {"a": 3.056, "b": 9.644, "c": 5.147}, "sites": [["Ge", "4a", 0, 0.1917, 0], ["N", "4a", 0, 0.2692, 0.3258], ["F", "4a", 0, 0.0159, 0.0668]], "relaxed_in": "r²SCAN+rVV10", "starting_structure": "a calculated one from the Alexandria database"}, "ground_state": {"method": "r²SCAN+rVV10", "program": "dft", "energy_above_hull_meV_per_atom": 29, "magnetic_order": "none"}, "notes_on_the_results": {"notes": ["The electrons' response keeps r²SCAN's own gap, which is about 3.4 eV on its k-mesh, though a mesh can miss the band edges. The cell is clamped, as above its acoustic resonances, so the part that a piezoelectric strain adds is left out.", "The product n³r is largest for about the same light and field as r.", "The ratio of n³r to the clamped permittivity along the field is largest for about the same light and field as r.", "The remaining notes are on the crystal's structure and ground state.", "In a separate calculation of its elastic constants at 0 K, a strain lowered the structure's energy, so it came out mechanically unstable. These values are for it undistorted.", "The crystal lies 29 meV per atom above another structure of this formula, one from our own calculations in space group Pca2_1."]}, "run_times": {"this_property": ["r²SCAN DFPT Raman tensors and χ⁽²⁾ with their ground state (6 atoms, 75 k-points, 847-point k-mesh for the density and further k-points of its own for the field's response): 1.9 min on 16 vCPUs (Intel Xeon).", "r²SCAN+rVV10 finite-difference Γ-point phonons with their ground state (6 atoms, 144 k-points): 21 s on 16 vCPUs (Intel Xeon).", "r²SCAN DFPT permittivity and Born charges with their ground state (6 atoms, 144 k-points, further k-points of its own for the field's response): 27 s on 4 vCPUs (Intel Xeon).", "Together these used 37 vCPU-minutes."]}}